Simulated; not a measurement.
{"formula": "Li2B4O7", "space_group": "I4_1cd", "property": "relaxed structure and ground state", "method": {"name": "r²SCAN+D3", "program": "dft", "in_general": "The crystal is relaxed with density functional theory in a plane-wave PAW code, using r²SCAN+D3, with spin. That is r²SCAN, a meta-GGA functional, with the D3(BJ) correction for dispersion forces. DFT starts from a learned potential's guess (PET-MAD or PET-OMat) where that lies near the starting structure, and from the starting structure too where the guess goes far. A few collinear magnetic orders are tried wherever a moment survives, and the relaxation keeps the starting symmetry unless such an order lowers it. All this is at 0 K, for perfectly ordered crystals, without zero-point energy, spin–orbit coupling or a Hubbard U. D3 adds an attraction between pairs of atoms, whose strength goes by their elements and their numbers of neighbours. It is used with Becke–Johnson damping and without its three-body term. D4 has one, but its pair terms differ too, since they depend on charges and have other fitted numbers. In the binding between layers, chains or molecules, that difference outweighed the triples in about half of 38 crystals that we compared. For some elements the pairs' strength can change abruptly with the number of neighbours, which put steps of up to 75 meV per atom in the energies of their measured crystals as we scaled the cells. Such steps turned up with Cr, Mn, Fe, Co, Ni, Ge, Mo, Tc, Ru, Pd, In, Sn, W, Re, Tl and Pb, though seldom with some of them."}, "structure": {"cell": {"a": 9.397, "c": 10.283}, "sites": [["Li", "16b", 0.151, 0.167, 0], ["B", "16b", 0.0549, 0.1123, 0.7356], ["B", "16b", 0.0888, 0.332, 0.6047], ["O", "8a", 0, 0, 0.1538], ["O", "16b", 0.0552, 0.3423, 0.0847], ["O", "16b", 0.0654, 0.1796, 0.3099], ["O", "16b", 0.141, 0.218, 0.6694]], "relaxed_in": "r²SCAN+D3", "starting_structure": "a measured one from the Crystallography Open Database", "before_relaxation": {"space_group": "I4_1cd", "cell": {"a": 9.479, "c": 10.29}, "sites": [["Li", "16b", 0.1497, 0.1651, 0], ["B", "16b", 0.0537, 0.1125, 0.7316], ["B", "16b", 0.0861, 0.3319, 0.5999], ["O", "8a", 0, 0, 0.1492], ["O", "16b", 0.0568, 0.3438, 0.0803], ["O", "16b", 0.0671, 0.1776, 0.3054], ["O", "16b", 0.1372, 0.2183, 0.6645]]}}, "values": {"volume_Å3_per_atom": 8.73, "density_g_per_cm3": 2.47, "formation_energy_eV_per_atom": -2.607, "band_gap_eV": 6.81, "least_direct_gap_eV": 6.88, "magnetic_order": "none"}, "measured": ["Measured at an unlisted temperature: a = 9.479 Å and c = 10.290 Å (Muradyan et al., Kristallografiya 34, 1400, 1989; COD 1511473). The relaxed volume is 1.8% smaller. In the measured cell, the relaxed fractional coordinates put every atom within 0.05 Å of its measured place."], "notes_on_the_results": {"notes": ["Relaxed Li₂B₄O₇: space group I4_1cd, 52 atoms in the primitive cell, 8.73 Å³ per atom, 2.47 g/cm³", "Neighbours: Li has 7 O (4 at 1.96 to 2.08 and 3 at 2.64 to 2.83 Å) [3 more O at 3.25 to 3.29 Å]. B1 has 4 O (1 at 1.44, 1 at 1.45 and 2 at 1.50 Å). B2 has 3 O (1 at 1.35 and 2 at 1.37 Å). O1 has 2 B at 1.44 Å (109° apart) and 2 Li at 2.64 Å. O2 has 2 B at 1.37 and 1.50 Å (120° apart) and 2 Li at 2.00 and 2.07 Å. O3 has 2 B at 1.37 and 1.50 Å (116° apart) and 2 Li at 1.96 and 2.82 Å. O4 has 2 B at 1.35 and 1.45 Å (125° apart) and 1 Li at 2.08 Å. The shortest Li–B distance is 2.64 Å and Li–Li 3.09 Å.", "Formation energy: −2.607 eV per atom, from bcc Li (space group Im-3m), α-rhombohedral B (space group R-3m) and O₂ molecules.", "Magnetism: no moments survive from a start with parallel spins.", "Band gap (r²SCAN+D3): 6.81 eV, indirect, from the zone-boundary point k = (0, 0, 1) to Γ. The least direct gap is 6.88 eV, at Γ. Here k is in the reciprocal axes of the conventional cell."]}, "run_times": {"this_calculation": ["The learned potential PET-MAD, first guess at the structure, which DFT may not use (52 atoms): 11 s on 4 vCPUs (Intel Xeon).", "r²SCAN+D3 single point, 2 runs (52 atoms): 9 s (5×5×5 k-mesh) and 30 s (3×3×3 k-mesh, spin-polarised) on 16 vCPUs.", "r²SCAN+D3 relaxation (52 atoms, 3×3×3 k-mesh, 7 steps): 74 s on 16 vCPUs (AMD EPYC).", "r²SCAN+D3 single point with band energies, 2 runs (52 atoms, 3×3×3 k-mesh): 10 s (bands at 12 k-points) and 24 s (bands at 37 k-points) on 16 vCPUs (AMD EPYC).", "s-dftd3, D3 dispersion energies at several volumes (52 atoms): 1 s on 4 vCPUs (AMD EPYC).", "Together these used 40 vCPU-minutes."]}}